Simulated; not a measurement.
{"formula": "Bi4Pd6O19", "space_group": "I23", "property": "plasma frequency and Fermi velocity", "method": {"name": "r²SCAN", "program": "The DFT code and BoltzTraP2 26.3.1", "known_error": "In our tests on 28 metals, its plasma frequencies missed the measured ones by 13% in the median and were mostly too high, most of all in the magnets Fe and FeSn, at 1.7 and 2.6 times the measured."}, "notes": ["BoltzTraP2 interpolated the bands from 45 irreducible k-points. The sums over the Fermi surface are at 300 K, without spin–orbit coupling. The plasma frequency is Drude's, unscreened. All electrons are taken to have one mean free path λ, which isn't calculated. Correlations that make electrons heavier are left out."], "structure": {"cell": {"a": 8.88}, "sites": [["Bi", "8c", 0.1588, 0.1588, 0.1588], ["Pd", "12e", 0.159, 0.5, 0], ["O", "2a", 0, 0, 0], ["O", "12d", 0.336, 0, 0], ["O", "24f", 0.0321, 0.2837, 0.6774]], "relaxed_in": "r²SCAN", "starting_structure": "a calculated one from the Alexandria database"}, "values": {"plasma_frequency_eV": 1.11, "rms_fermi_velocity_1e5_m_per_s": 1.09, "resistivity_times_mean_free_path_1e-16_ohm_m2": 46.3}, "ground_state": {"method": "r²SCAN", "program": "dft", "energy_above_hull_meV_per_atom": 78, "magnetic_order": "none"}, "notes_on_the_results": {"notes": ["On their own k-mesh, these sums have 0.48 states per eV and atom at the Fermi level.", "The remaining notes are on the crystal's structure and ground state.", "The ground state's Fermi level lies about 0.2 eV below a gap of about 1.3 eV, with 2 holes between them for every 29 atoms."]}, "run_times": {"this_property": ["r²SCAN single point with band energies, 3 runs (29 atoms, 5×5×5 k-mesh): from 19 s (bands at 18 k-points) to 2.0 min (bands at 320 k-points) on 16 vCPUs (Intel Xeon), summing to 2.9 min.", "BoltzTraP2, band interpolation and Boltzmann transport, 2 runs (29 atoms): 5 s (6 bands, 18 irreducible k-points) and 5 s (7 bands, 45 irreducible k-points) on 4 vCPUs (AMD EPYC).", "Together these used 47 vCPU-minutes."]}}